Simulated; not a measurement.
{"formula": "PrPdI", "space_group": "P-3m1", "property": "band gap", "method": {"name": "HSE06, without phonons or spin–orbit coupling, but for the values that name the coupling", "program": "our DFT code", "known_error": "In our tests on nine compounds of Pd, Pt or Ir without moments, none an oxide, fluoride or chloride, HSE06 missed the measured gap by 0.3 eV on average, either way."}, "notes": ["HSE06's band edges were sought on its k-mesh, at points where the ground state's bands lie at or near their edges, and where its own levels pointed to a narrower gap. So a place that symmetry doesn't fix is usually taken from those bands, and is only rough.", "Real 4f levels can lie within the gap, and absorb light below it.", "Coordinates of k are in the reciprocal axes of the conventional cell.", "The remaining notes are on the crystal's structure and ground state.", "Pr is calculated as trivalent, with its 4f electrons held in the core, so their moment and levels are left out. Its PAW file is pslibrary's, regenerated with an added f projector that was set by agreement with VASP.", "The ground state's values with spin–orbit coupling are our DFT code's without it, plus the changes that VASP finds in r²SCAN, since our DFT code can't add it with our PAW files that hold 4f electrons in the core."], "structure": {"cell": {"a": 4.378, "c": 11.443}, "sites": [["Pr", "2c", 0, 0, 0.168], ["Pd", "2d", "1/3", "2/3", 0.0303], ["I", "2d", "1/3", "2/3", 0.6471]], "relaxed_in": "r²SCAN+rVV10", "starting_structure": "a calculated one from the Alexandria database"}, "values": {"band_gap_eV": 0.77, "gap_type": "indirect", "valence_top_at": "near k = (0, 0.3, 0.45)", "conduction_bottom_at": "M", "least_direct_gap_eV": 0.88, "least_direct_gap_at": "near k = (0, 0.33, 0.33)", "band_gap_with_spin_orbit_eV": 0.74, "least_direct_gap_with_spin_orbit_eV": 0.88}, "ground_state": {"method": "r²SCAN+rVV10", "program": "our DFT code", "energy_above_hull_meV_per_atom": 19, "band_gap_eV": 0.58, "band_gap_with_spin_orbit_eV": 0.55, "magnetic_order_without_4f_moments": "none"}, "notes_on_the_results": {"notes": ["The gap with spin–orbit coupling is HSE06's, less the 0.03 eV that the coupling takes from the gap in VASP's r²SCAN on this structure. That is only an estimate. The least direct gap with it is estimated in the same way. The coupling can't be added in our DFT code, since our PAW files with 4f electrons in the core are only scalar-relativistic.", "The remaining notes are on the crystal's structure and ground state.", "The crystal's relaxation began in space group C2/m with 6 atoms in the primitive cell, and ended within 0.03 Å of the higher symmetry of space group P-3m1."]}, "run_times": {"this_property": ["Our DFT code, HSE06 single point with band energies (6 atoms, 72 k-points, bands at 3 k-points): 73 s on 16 vCPUs (Intel Xeon).", "Our DFT code, HSE06 single point (6 atoms, 72 k-points): 48 s on 16 vCPUs (Intel Xeon).", "Together these used 32 vCPU-minutes."]}}